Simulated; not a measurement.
{"formula": "YSc5Ni2", "space_group": "Cmcm", "property": "magnetic ground state among collinear orders", "method": {"name": "r²SCAN", "program": "dft", "known_error": "On metals with no moment on V to Ni or in an f shell in our tests, it told rightly whether a magnet has a net moment or is an antiferromagnet in 4 of 7, gave moments to 7 of 18 that have no magnetic order, and made weak magnets' moments several times too large. Its competing phases and elements may have used any of our builds. Put on one zero, their energies agreed within 0.13 meV per atom in nine of ten, but about one magnetic run in fifty ended in another state."}, "notes": ["The moments are spins alone, and a site's is that within a sphere whose radius is about 0.4 of its atom's shortest bond.", "A label such as Sc1 counts that element's sites, in the structure's order."], "caution": "Some of these results are doubtful; see the notes after them.", "values": {"magnetic_order": "antiferromagnetic", "kind_of_order_is_decided_in_this_method": true, "net_moment_μB_per_formula_unit": 0.0, "site_moments_μB": {"Y": [0.06, -0.06], "Sc1": [0.08, -0.08], "Sc2": [0.09, -0.09], "Sc3": [0.21, -0.21], "Ni": [0.08, -0.08]}, "list_of_orders": [{"order": "the ground state's order (spins opposed in none of the Sc3–Sc3 pairs at 5.05 Å and all at 5.80 Å)", "energy_meV_per_magnetic_atom": -8.2}, {"order": "parallel spins on Sc3 with Sc2 opposed (0.2 μB on only half of the Sc)", "energy_meV_per_magnetic_atom": -1.8}, {"order": "weak moments (no moment on Sc)", "energy_meV_per_magnetic_atom": 0}, {"order": "spins opposed in 1/3 of the Sc3–Sc3 pairs at 5.05 Å and none at 5.80 Å", "energy_meV_per_magnetic_atom": 4.1}]}, "structure": {"cell": {"a": 3.466, "b": 12.042, "c": 16.801}, "sites": [["Y", "4c", 0, 0.1432, 0.25], ["Sc", "4c", 0, 0.8766, 0.25], ["Sc", "8f", 0, 0.1607, 0.0494], ["Sc", "8f", 0, 0.436, 0.097], ["Ni", "8f", 0, 0.2347, 0.6263]], "relaxed_in": "r²SCAN", "starting_structure": "a calculated one from the Alexandria database"}, "ground_state": {"method": "r²SCAN", "program": "dft", "energy_above_hull_meV_per_atom": 93}, "notes_on_the_results": {"notes": ["By their coarse meshes of k-points, the list's energies can be several meV off.", "Spins are parallel out to 5.14 Å, and opposed in all of the Sc3–Sc3 pairs at 5.80 Å and in none at 6.20 Å. The spins form (010) layers 1.5 to 4.5 Å apart, two up and two down. Only some starts reach its moments, and DFT often gives such a metal moments that the real one lacks, so this one's may not be real.", "This is the lowest state found from 11 collinear starts. The list's distances and energies, per magnetic atom, are from rougher runs with fewer k-points, on the structure relaxed from parallel spins. With the two compared states relaxed and with the full k-points, this state lies 6.3 meV per magnetic atom below the state whose large Sc spins are parallel. The list leaves out further states, from +5.1 up. The atoms that count as magnetic here are 2/5 of the Sc."]}}